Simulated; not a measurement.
{"formula": "K2P3", "space_group": "Fmmm", "property": "Seebeck coefficient against doping and temperature", "of": {"carriers": "holes"}, "method": {"name": "Boltzmann equation at a constant relaxation time, on r²SCAN's bands with spin–orbit coupling and without rVV10", "program": "The DFT code and BoltzTraP2 26.3.1", "known_error": "In our tests on 18 doped crystals with gaps under 1 eV in r²SCAN, it missed 76 measured coefficients by 24 μV/K in the median, and nine in ten by under 100."}, "notes": ["BoltzTraP2 interpolated the bands from 171 k-points that symmetry leaves distinct, and misses further points near the edges by about 1 meV.", "Each mass is that of one parabolic band with as many holes and the same conductivity or Seebeck coefficient. Those are of the holes alone, and count the undoped crystal's own among them.", "The values without an axis are for grains of all orientations side by side.", "While one sign of carrier conducts, the coefficient depends on how the relaxation time changes with energy, and not on its length. The second set of values has scattering in proportion to the density of states, which in doped crystals missed measurements by more, nearly always falling short, and sometimes had the wrong sign.", "The highest power factor is sought among the dopings of 10¹⁷ to 10²¹ per cm³ that give the coefficient the carriers' own sign, and leave the Fermi level within 0.5 eV of the gap.", "Doping only moves the Fermi level in the static crystal's bands, which is crude at 10²¹ per cm³. Phonon drag and polarons are left out, and whether the crystal can be so doped or so heated isn't calculated."], "caution": "Some of these results are doubtful; see the notes after them.", "structure": {"cell": {"a": 8.528, "b": 9.277, "c": 14.135}, "sites": [["K", "8f", 0.25, 0.25, 0.25], ["K", "8h", 0, 0.2275, 0], ["P", "8i", 0, 0, 0.3466], ["P", "16n", 0.2184, 0, 0.4238]], "relaxed_in": "r²SCAN+rVV10", "starting_structure": "a calculated one from the Materials Project"}, "values": {"net_doping_per_cm3": [1e+18, 1e+19, 1e+20, 1e+21], "seebeck_coefficient_microvolt_per_K": {"300 K": [474, 280, 116, 27], "600 K": [574, 377, 192, 56], "900 K": [442, 431, 242, 82]}, "seebeck_coefficient_with_scattering_by_density_of_states_microvolt_per_K": {"300 K": [413, 221, 64, 8], "600 K": [506, 310, 129, 12], "900 K": [387, 364, 177, 25]}, "seebeck_coefficient_by_axis_microvolt_per_K": {"a": {"300 K": [478, 284, 121, 27], "600 K": [582, 385, 200, 51], "900 K": [497, 437, 246, 75]}, "b": {"300 K": [474, 280, 116, 28], "600 K": [576, 379, 194, 60], "900 K": [571, 435, 245, 86]}, "c": {"300 K": [459, 264, 91, 10], "600 K": [534, 338, 147, 55], "900 K": [-138, 371, 200, 92]}}, "conductivity_over_relaxation_time_1e18_per_ohm_m_s": {"300 K": [0.036, 0.36, 3.3, 21], "600 K": [0.031, 0.31, 2.9, 20], "900 K": [0.035, 0.26, 2.5, 17]}, "conductivity_over_relaxation_time_by_axis_1e18_per_ohm_m_s": {"a": {"300 K": [0.04, 0.4, 3.7, 27], "600 K": [0.036, 0.36, 3.4, 25], "900 K": [0.04, 0.31, 3.0, 22]}, "b": {"300 K": [0.056, 0.55, 5.1, 33], "600 K": [0.048, 0.48, 4.5, 32], "900 K": [0.05, 0.41, 3.9, 28]}, "c": {"300 K": [0.013, 0.12, 1.0, 2.0], "600 K": [0.0088, 0.086, 0.72, 2.3], "900 K": [0.015, 0.061, 0.53, 2.4]}}, "undoped_seebeck_coefficient_microvolt_per_K": {"600 K": -73, "900 K": -9}, "undoped_seebeck_coefficient_with_scattering_by_density_of_states_microvolt_per_K": {"600 K": -129, "900 K": -13}, "undoped_seebeck_coefficient_by_axis_microvolt_per_K": {"a": {"600 K": 220, "900 K": 119}, "b": {"600 K": 506, "900 K": 417}, "c": {"600 K": -747, "900 K": -551}}, "undoped_conductivity_over_relaxation_time_1e18_per_ohm_m_s": {"600 K": 0.00068, "900 K": 0.023}, "undoped_conductivity_over_relaxation_time_by_axis_1e18_per_ohm_m_s": {"a": {"600 K": 0.00059, "900 K": 0.023}, "b": {"600 K": 0.00065, "900 K": 0.023}, "c": {"600 K": 0.00081, "900 K": 0.023}}, "undoped_carriers_of_each_sign_per_cm3": {"600 K": 1e+16, "900 K": 4.4e+17}, "fermi_level_below_the_valence_band_top_eV": {"300 K": [-0.08, -0.01, 0.08, 0.31], "600 K": [-0.22, -0.1, 0.04, 0.29], "900 K": [-0.37, -0.2, -0.01, 0.27]}, "conductivity_mass_in_electron_masses": {"300 K": [0.78, 0.79, 0.86, 1.3], "600 K": [0.91, 0.91, 0.97, 1.4], "900 K": [1.1, 1.1, 1.1, 1.6]}, "seebeck_mass_in_electron_masses": {"300 K": [0.86, 0.86, 0.93, 0.89], "600 K": [0.93, 0.94, 0.97, 0.95], "900 K": [0.97, 0.97, 0.98, 0.95]}, "highest_power_factor_over_relaxation_time_1e10_W_per_m_K2_s": {"300 K": 4.4, "600 K": 11, "900 K": 17}, "doping_at_that_power_factor_per_cm3": {"300 K": 8e+19, "600 K": 2e+20, "900 K": 3e+20}, "seebeck_coefficient_at_that_power_factor_microvolt_per_K": {"300 K": 126, "600 K": 147, "900 K": 163}, "gap_of_these_bands_eV": 0.9}, "ground_state": {"method": "r²SCAN+rVV10", "program": "dft", "energy_above_hull_meV_per_atom": 0, "magnetic_order": "none"}, "notes_on_the_results": {"notes": ["The undoped crystal's own electrons and holes change the coefficient by 10 μV/K or more up to 10¹⁸ per cm³ at 900 K, and the second set's often at heavier doping and lower temperature too. Those values hang on the gap, and on giving electrons and holes the same relaxation time. r²SCAN usually makes a gap too narrow. HSE06 gives these bands a gap of 1.28 eV.", "The bands have a gap of 0.90 eV, against a gap of 0.90 eV without spin–orbit coupling.", "Within 0.3 eV of their top, the valence bands have maxima at the zone-boundary point k = (0, 1, 0) (one valley). Here k is in the reciprocal axes of the conventional cell. Valleys with a barrier of under 15 meV between them count as one.", "The undoped values hang on the gap, and the coefficient above all on the assumption that electrons and holes have the same relaxation time. At 600 K they hold only for a perfect crystal, since a real one's defects can outnumber so few carriers. At 300 K the gap is too wide for the sums to give them.", "The remaining notes are on the crystal's structure and ground state.", "At its size, the gap in r²SCAN+rVV10 is typically 20 to 40% too narrow, by our tests, and can be under half the real one."]}, "run_times": {"this_property": ["r²SCAN single point, 2 runs (10 atoms): 7 s (32 k-points) and 10 s (147 k-points) on 4 vCPUs (AMD EPYC).", "r²SCAN single point with band energies, 2 runs (10 atoms, 32 k-points): 11 s (bands at 30 k-points) and 16 s (bands at 61 k-points) on 4 vCPUs (AMD EPYC).", "r²SCAN+SOC single point with band energies, 3 runs (10 atoms, 32 k-points): from 10 s (bands at 48 k-points) to 26 s (bands at 119 k-points) on 16 vCPUs (AMD EPYC), summing to 50 s.", "BoltzTraP2, band interpolation and Boltzmann transport (10 atoms, 6 bands, 171 irreducible k-points): 4 s on 4 vCPUs (AMD EPYC).", "BoltzTraP2, band interpolation and search for valleys (10 atoms, 6 bands, 171 irreducible k-points): 3 s on 4 vCPUs (AMD EPYC).", "Together these used 17 vCPU-minutes."]}}